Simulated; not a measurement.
{"formula": "HgSO4·3H2O", "space_group": "Cc", "property": "relaxed structure and formation energy", "method": {"name": "r²SCAN+rVV10", "program": "dft", "known_error": "On layered crystals in our tests, it missed measured formation enthalpies by 0.08 eV per atom and volumes by 1.9% on average. Its competing phases and elements may have used any of our builds. Put on one zero, their energies agreed within 0.13 meV per atom in nine of ten, but about one magnetic run in fifty ended in another state."}, "notes": ["A learned potential took the relaxation's first steps, and DFT finished it. No distortion of lower symmetry was looked for, except any that an order of spins or orbitals brings, so the crystal may be unstable against one.", "The values with spin–orbit coupling rest on a further run, with no atom moved. All the others leave it out.", "The hull is built from a list of measured and predicted phases of these elements, in the same method. Most of those were relaxed by a learned potential and then loosely by DFT, which in a few left the potential's cell as it was.", "The formation energy leaves out zero-point energy, which matters with so much hydrogen.", "A label such as H1 counts that element's sites, in the structure's order.", "Our list of phases has no other structure of this formula, so none was compared.", "The gap in r²SCAN+rVV10 is typically 20 to 30% too narrow, by our tests."], "structure": {"cell": {"a": 5.803, "b": 13.212, "c": 7.695, "beta": 92.92}, "sites": [["Hg", "4a", 0, 0.1227, 0], ["H", "4a", 0.0495, 0.3321, 0.5304], ["H", "4a", 0.1088, 0.1096, 0.3664], ["H", "4a", 0.1674, 0.3037, 0.7158], ["H", "4a", 0.2475, 0.1982, 0.2836], ["H", "4a", 0.3943, 0.0788, 0.7879], ["H", "4a", 0.4151, 0.0209, 0.9692], ["S", "4a", 0.2334, 0.3764, 0.0706], ["O", "4a", 0.0255, 0.4376, 0.1003], ["O", "4a", 0.1841, 0.2965, 0.9398], ["O", "4a", 0.1824, 0.2979, 0.5892], ["O", "4a", 0.2064, 0.1266, 0.2698], ["O", "4a", 0.3093, 0.3268, 0.2374], ["O", "4a", 0.3589, 0.0846, 0.912], ["O", "4a", 0.4201, 0.4428, 0.0096]], "relaxed_in": "r²SCAN+rVV10", "before_relaxation": {"source": "a guess, made by putting other elements into another crystal's structure, and relaxing or resizing it with learned potentials", "space_group": "Cc", "cell": {"a": 5.859, "b": 13.592, "c": 7.712, "beta": 94.67}, "sites": [["Hg", "4a", 0, 0.117, 0], ["H", "4a", 0.0552, 0.3349, 0.5407], ["H", "4a", 0.0981, 0.1132, 0.3692], ["H", "4a", 0.1815, 0.3074, 0.7249], ["H", "4a", 0.2386, 0.1996, 0.2882], ["H", "4a", 0.3938, 0.0772, 0.7954], ["H", "4a", 0.4204, 0.0196, 0.9759], ["S", "4a", 0.2388, 0.376, 0.0748], ["O", "4a", 0.0375, 0.437, 0.107], ["O", "4a", 0.1814, 0.2983, 0.9451], ["O", "4a", 0.1918, 0.3041, 0.5979], ["O", "4a", 0.1935, 0.1306, 0.274], ["O", "4a", 0.3219, 0.326, 0.241], ["O", "4a", 0.3584, 0.0807, 0.9181], ["O", "4a", 0.4236, 0.4398, 0.0139]]}}, "values": {"formation_energy_eV_per_atom": -1.115, "energy_above_hull_meV_per_atom": 5, "cohesive_energy_eV_per_atom": 3.63, "band_gap_eV": 3.16, "gap_is_direct": false, "least_direct_gap_eV": 3.33, "density_g_per_cm3": 3.95, "volume_Å3_per_atom": 9.82, "magnetic_order": "none", "formation_energy_with_spin_orbit_eV_per_atom": -1.111, "band_gap_with_spin_orbit_eV": 3.12, "least_direct_gap_with_spin_orbit_eV": 3.27, "dimensions_of_bonding": 3, "is_polar": true, "nearest_neighbours_Å": {"H–O": 0.98, "S–O": 1.48, "Hg–O": 2.26}, "neighbours": {"Hg": "6 O at 2.26 to 2.58 Å [HgO₆ octahedron, uneven bonds, angles 76 to 107°]", "H1 and H4": "1 O at 0.98 Å, facing 1 O at 1.78 Å (O–H···O 162 to 166°)", "H2, H3, H5 and H6": "1 O at 0.98 to 1.00 Å, facing 1 O at 1.60 to 1.74 Å (O–H···O 165 to 169°)", "S": "4 O (2 at 1.48 and 2 at 1.49 Å)", "O1": "1 S at 1.48 Å", "O2, O5 and O7": "1 S at 1.48 to 1.49 Å and 1 Hg at 2.35 to 2.58 Å (S–O–Hg 126 to 137°)", "O3, O4 and O6": "2 H at 0.98 to 1.00 Å (106 to 108° apart) and 1 Hg at 2.26 to 2.34 Å"}, "lowest_mixture_of_other_formulas": [{"formula": "(H3O)4(SO4)2·9H2O", "space_group": "Cm", "share_of_atoms": 0.544, "formation_energy_eV_per_atom": -1.133, "structure_is_from": "the Materials Project"}, {"formula": "Hg3(SO4)2(OH)2·H2O", "space_group": "C2/c", "share_of_atoms": 0.41, "formation_energy_eV_per_atom": -1.1, "structure_is_from": "the Materials Project"}, {"formula": "HgSO4·H2O", "space_group": "Pna2_1", "share_of_atoms": 0.046, "formation_energy_eV_per_atom": -1.155, "structure_is_from": "the Materials Project"}], "energy_above_that_mixture_meV_per_atom": 5}, "notes_on_the_results": {"notes": ["Through its 6 O, Hg shares corners with 3 S. Through its 4 O, S shares corners with 3 Hg.", "The formation energy is relative to solid Hg, H₂ molecules, orthorhombic S₈ and O₂ molecules.", "No moments survive from a start with parallel spins.", "The band gap is indirect, from the zone-boundary point k = (0, 1, 0) to Γ. The least direct gap lies at Γ. Here k is in the reciprocal axes of the conventional cell."]}, "run_times": {"relaxation_and_ground_state": ["The learned potential PET-MAD, first guess at the structure, which DFT may not use (30 atoms): 15 s on 4 vCPUs (AMD EPYC).", "r²SCAN+rVV10 single point (30 atoms, 36 k-points, spin-polarised): 13 s on 16 vCPUs (Intel Xeon).", "r²SCAN+rVV10 single point (30 atoms, 24 k-points): 28 s on 4 vCPUs (Intel Xeon).", "r²SCAN+rVV10 relaxation, 2 runs (30 atoms): 15 s (160 k-points, 2 steps) and 40 s (36 k-points, 12 steps) on 16 vCPUs.", "r²SCAN+rVV10 single point with band energies, 2 runs (30 atoms, 45 k-points): 13 s (bands at 10 k-points) and 25 s (bands at 64 k-points) on 16 vCPUs (Intel Xeon).", "r²SCAN+rVV10+SOC single point with band energies (30 atoms, 24 k-points, bands at 11 k-points): 31 s on 16 vCPUs (Intel Xeon).", "Together these used 39 vCPU-minutes."]}}